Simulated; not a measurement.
{"formula": "Rb5TlS4", "space_group": "Pmmn", "property": "relaxed structure and formation energy", "method": {"name": "r²SCAN+rVV10", "program": "dft"}, "notes": ["A learned potential took the relaxation's first steps, and DFT finished it. No distortion of lower symmetry was looked for, except any that an order of spins or orbitals brings, so the crystal may be unstable against one.", "The values with spin–orbit coupling rest on a further run, with no atom moved. All the others leave it out.", "The hull is built from a list of measured and predicted phases of these elements, in the same method. Most of those were relaxed by a learned potential and then loosely by DFT, which in a few left the potential's cell as it was.", "Without spin–orbit coupling, which lowers free atoms of Tl, Pb, Bi and Po, the cohesive energy is too high.", "A label such as Rb1 counts that element's sites, in the structure's order.", "The formation energy is relative to bcc Rb, hcp Tl and orthorhombic S₈.", "Our list of phases has no other structure of this formula, so none was compared.", "The gap in r²SCAN+rVV10 is typically 20 to 30% too narrow, by our tests."], "structure": {"origin_choice": 2, "cell": {"a": 9.609, "b": 10.082, "c": 7.852}, "sites": [["Rb", "2a", 0.25, 0.25, 0.1518], ["Rb", "8g", 0.0101, 0.5567, 0.2634], ["Tl", "2b", 0.25, 0.75, 0.7846], ["S", "4e", 0.25, 0.5377, 0.9685], ["S", "4f", 0.5263, 0.25, 0.3961]], "relaxed_in": "r²SCAN+rVV10", "before_relaxation": {"source": "a calculated one from the Alexandria database", "space_group": "Pmmn", "origin_choice": 2, "cell": {"a": 9.835, "b": 10.266, "c": 7.892}, "sites": [["Rb", "2a", 0.25, 0.25, 0.1568], ["Rb", "8g", 0.0087, 0.5546, 0.2614], ["Tl", "2b", 0.25, 0.75, 0.7849], ["S", "4e", 0.25, 0.5368, 0.9688], ["S", "4f", 0.5273, 0.25, 0.3956]]}}, "values": {"formation_energy_eV_per_atom": -1.068, "energy_above_hull_meV_per_atom": 51, "cohesive_energy_eV_per_atom": 2.95, "band_gap_eV": 1.96, "gap_is_direct": true, "least_direct_gap_eV": 1.96, "density_g_per_cm3": 3.32, "volume_Å3_per_atom": 38.03, "magnetic_order": "none", "formation_energy_with_spin_orbit_eV_per_atom": -1.065, "band_gap_with_spin_orbit_eV": 1.97, "least_direct_gap_with_spin_orbit_eV": 1.97, "dimensions_of_bonding": 3, "is_polar": false, "nearest_neighbours_Å": {"Tl–S": 2.58, "Rb–S": 3.24}, "neighbours": {"Rb1": "4 S (2 at 3.24 and 2 at 3.28 Å) [RbS₄ tetrahedron, angles 105 to 127°]", "Rb2": "4 S at 3.24 to 3.31 Å [RbS₄, with angles of 80 to 132°]", "Tl": "4 S at 2.58 Å [TlS₄ tetrahedron]", "S1": "1 Tl at 2.58 Å and 5 Rb (3 at 3.24 and 2 at 3.27 Å)", "S2": "1 Tl at 2.58 Å and 5 Rb (3 at 3.28 and 2 at 3.31 Å)"}, "shortest_distances_of_other_pairs_Å": {"Rb–Rb": 3.89, "Rb–Tl": 3.99}, "lowest_mixture_of_other_formulas": [{"formula": "Rb9Tl2S7", "space_group": "P2_1", "share_of_atoms": 0.9, "formation_energy_eV_per_atom": -1.12, "structure_is_by_analogy": true}, {"formula": "Rb2S2", "space_group": "P-62m", "share_of_atoms": 0.1, "formation_energy_eV_per_atom": -1.103, "structure_is_from": "the Materials Project"}], "energy_above_that_mixture_meV_per_atom": 51}, "notes_on_the_results": {"notes": ["The relaxed crystal is itself among the listed phases, one from Alexandria.", "No moments survive from a start with parallel spins.", "The band gap is direct, at Γ."], "on_the_method": {"known_error": "On compounds with a large volume per atom in our tests, it missed measured formation enthalpies by 0.06 eV per atom and volumes by 1.7% on average. Its competing phases and elements may have used any of our builds. Put on one zero, their energies agreed within 0.13 meV per atom in nine of ten, but about one magnetic run in fifty ended in another state."}}, "run_times": {"relaxation_and_ground_state": ["The learned potential PET-MAD, first guess at the structure, which DFT may not use (20 atoms): 10 s on 4 vCPUs (AMD EPYC).", "r²SCAN+rVV10 single point (20 atoms, 3×3×3 k-mesh, spin-polarised): 12 s on 16 vCPUs (Intel Xeon).", "r²SCAN+rVV10 single point (20 atoms, 12 k-points): 16 s on 4 vCPUs (Intel Xeon).", "r²SCAN+rVV10 relaxation, 2 runs (20 atoms): 7 s (54 k-points, 2 steps) and 24 s (3×3×3 k-mesh, 5 steps) on 16 vCPUs.", "r²SCAN+rVV10 single point with band energies, 2 runs (20 atoms, 3×3×3 k-mesh): 8 s (bands at 47 k-points) and 9 s (bands at 4 k-points) on 16 vCPUs.", "r²SCAN+rVV10+SOC single point with band energies (20 atoms, 12 k-points, bands at 13 k-points): 33 s on 16 vCPUs (Intel Xeon).", "Together these used 27 vCPU-minutes."]}}